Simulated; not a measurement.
{"formula": "La2Ir4AuSn3", "space_group": "P-4m2", "property": "Mössbauer parameters", "of": {"nucleus": "193Ir"}, "method": {"name": "r²SCAN", "program": "dft", "known_error": "These runs use's own PAW data, which differ from the ground state's."}, "notes": ["Spin–orbit coupling is left out, which can move the gradients at and beside Ir, Au and Sn. In our tests it moved some heavy elements' by next to nothing, and Bi's in Bi₂Se₃ by over half.", "The line was fitted to shifts from −2.26 to +0.26 mm/s, so one outside that range may be further off."], "structure": {"cell": {"a": 4.379, "c": 11.249}, "sites": [["La", "2g", 0, 0.5, 0.2558], ["Ir", "1a", 0, 0, 0], ["Ir", "1b", 0.5, 0.5, 0], ["Ir", "2g", 0, 0.5, 0.6425], ["Au", "1c", 0.5, 0.5, 0.5], ["Sn", "1d", 0, 0, 0.5], ["Sn", "2g", 0, 0.5, 0.8724]], "relaxed_in": "r²SCAN", "starting_structure": "a calculated one from the Alexandria database"}, "values": {"sites": {"Ir1": {"isomer_shift_mm_per_s": -0.76, "quadrupole_splitting_mm_per_s": 1.27, "Vzz_1e21_V_per_m2": 8.21, "asymmetry": 0, "Vzz_axis": "along c"}, "Ir2": {"isomer_shift_mm_per_s": -0.83, "quadrupole_splitting_mm_per_s": 1.36, "Vzz_1e21_V_per_m2": 8.8, "asymmetry": 0, "Vzz_axis": "along c"}, "Ir3": {"isomer_shift_mm_per_s": 0.35, "quadrupole_splitting_mm_per_s": -1.88, "Vzz_1e21_V_per_m2": -12.1, "asymmetry": 0.16, "Vzz_axis": "along c (towards a neighbouring Sn)"}}, "mean_isomer_shift_mm_per_s": -0.22}, "ground_state": {"method": "r²SCAN", "program": "dft", "energy_above_hull_meV_per_atom": 77, "magnetic_order": "none"}, "notes_on_the_results": {"notes": ["The parameters are for atoms at rest. Velocities are for the γ ray of 73 keV. The splitting has the sign of eQVzz, for the ground level's tabulated quadrupole moment Q of +751 mb (Stone, IAEA, INDC(NDS)-0833, 2021). A site's number counts its element's sites in the structure's order.", "By Löwdin's projections in the DFT code, Ir1's d orbitals hold 8.17 electrons, and dxy + dx²−y² − (dxz + dyz)/2 − dz² is −0.13, with z along the axis of Vzz; Ir2's d orbitals hold 8.19 electrons, and dxy + dx²−y² − (dxz + dyz)/2 − dz² is −0.15, with z along the axis of Vzz; Ir3's d orbitals hold 8.25 electrons, and dxy + dx²−y² − (dxz + dyz)/2 − dz² is +0.06, with z along the axis of Vzz. These counts move charge from anions to cations, so they compare only between sites with like neighbours, and to about 0.03 electron. A positive imbalance makes Vzz more positive, but uneven p orbitals, which aren't counted, often outweigh it.", "The isomer shift is against Ir metal, from the density at the nucleus by a straight line that is fitted to the measured shifts of 7 sites. So few sites make the known error itself unsure, and five of them are complex ions, which we calculated in salts of our own choice."]}, "run_times": {"this_property": ["r²SCAN single point with electric field gradients (10 atoms, 1,690 k-points): 3.9 min on 4 vCPUs (Intel Xeon).", "r²SCAN single point with electric field gradients on a coarser k-mesh as a check (10 atoms, 864 k-points): 79 s on 4 vCPUs (Intel Xeon).", "r²SCAN single point (10 atoms, 384 k-points): 66 s on 4 vCPUs (Intel Xeon).", "Together these used 25 vCPU-minutes."]}}